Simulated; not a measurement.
{"formula": "NaAuTe", "space_group": "P6_3/mmc", "property": "electric field gradients and quadrupole couplings", "method": {"name": "r²SCAN+rVV10", "program": "dft", "known_error": "These runs use's own PAW data, which differ from the ground state's."}, "notes": ["The gradients are for atoms at rest. Vzz is the tensor's principal value of largest size. A coupling is the size of eQVzz/h, for the isotope's tabulated quadrupole moment Q (Stone, IAEA, INDC(NDS)-0833, 2021).", "Spin–orbit coupling is left out, which can move the gradients at and beside Au and Te. In our tests it moved some heavy elements' by next to nothing, and Bi's in Bi₂Se₃ by over half."], "caution": "Some of these results are doubtful; see the notes after them.", "structure": {"cell": {"a": 4.651, "c": 8.244}, "sites": [["Na", "2a", 0, 0, 0], ["Au", "2c", "1/3", "2/3", 0.25], ["Te", "2d", "1/3", "2/3", 0.75]], "relaxed_in": "r²SCAN+rVV10", "starting_structure": "a measured one from the Crystallography Open Database"}, "values": {"sites": {"Na": {"Vzz_1e21_V_per_m2": 0.14, "asymmetry": 0.0, "isotope": "23Na", "quadrupole_coupling_size_MHz": 0.356, "highest_NQR_line_MHz": 0.178}, "Au": {"Vzz_1e21_V_per_m2": 32.9, "asymmetry": 0.0, "Vzz_axis": "along c", "isotope": "197Au", "quadrupole_coupling_size_MHz": 436, "highest_NQR_line_MHz": 218}, "Te": {"Vzz_1e21_V_per_m2": -40.6, "asymmetry": 0.0}}}, "ground_state": {"method": "r²SCAN+rVV10", "program": "dft", "energy_above_hull_meV_per_atom": 19, "magnetic_order": "none"}, "notes_on_the_results": {"notes": ["By Löwdin's projections in the DFT code, Au's d orbitals hold 9.80 electrons, and dxy + dx²−y² − (dxz + dyz)/2 − dz² is −0.06, with z along the axis of Vzz. These counts move charge from anions to cations, so they compare only between sites with like neighbours, and to about 0.03 electron. A positive imbalance makes Vzz more positive, but uneven p orbitals, which aren't counted, often outweigh it.", "The gradient at Au is less sure than the known error says. Those of linear gold(I) were 11 to 38% too small, and those of square-planar gold(III) up to 1.9 mm/s off, most of all where the measured one is near zero.", "At Na and Te, a coarser mesh of k-points may change the gradient by up to a quarter, or by 0.04 × 10²¹ V/m² where it is small.", "The remaining notes are on the crystal's structure and ground state.", "The ground state's bands, in r²SCAN+rVV10, touch or overlap only slightly, and that functional can close a real gap."]}, "run_times": {"this_property": ["r²SCAN+rVV10 single point with electric field gradients (6 atoms, 3,000 k-points): 50 s on 4 vCPUs (Intel Xeon).", "r²SCAN+rVV10 single point with electric field gradients on a coarser k-mesh as a check (6 atoms, 1,568 k-points): 22 s on 4 vCPUs (Intel Xeon).", "r²SCAN+rVV10 single point (6 atoms, 726 k-points): 16 s on 4 vCPUs (AMD EPYC).", "Together these used 5.9 vCPU-minutes."]}}